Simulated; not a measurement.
{"formula": "La5SnTe4", "space_group": "I4/m", "property": "relaxed structure and formation energy", "method": {"name": "r²SCAN+rVV10", "program": "our DFT code", "known_error": "On compounds with a large volume per atom in our tests, it missed measured formation enthalpies by 0.06 eV per atom and volumes by 1.7% on average. Its competing phases and elements may have used any of our builds. Put on one zero, their energies agreed within 0.13 meV per atom in nine of ten, but about one magnetic run in fifty ended in another state."}, "notes": ["A learned potential took the relaxation's first steps, and DFT finished it. No distortion of lower symmetry was looked for, except any that an order of spins or orbitals brings, so the crystal may be unstable against one.", "The values with spin–orbit coupling rest on a further run, with no atom moved. All the others leave it out.", "The hull is built from a list of measured and predicted phases of these elements, in the same method. Most of those were relaxed by a learned potential and then loosely by DFT, which in a few left the potential's cell as it was.", "The states at the Fermi level are averaged over about 0.1 eV.", "A label such as La1 counts that element's sites, in the structure's order.", "The formation energy is relative to double hcp La, grey Sn and trigonal Te.", "Our list of phases has no other structure of this formula, so none was compared."], "structure": {"cell": {"a": 10.274, "c": 6.477}, "sites": [["La", "2a", 0, 0, 0], ["La", "8h", 0.2058, 0.4004, 0], ["Sn", "2b", 0, 0, 0.5], ["Te", "8h", 0.0981, 0.6984, 0]], "relaxed_in": "r²SCAN+rVV10", "before_relaxation": {"source": "a calculated one from the Open Quantum Materials Database", "space_group": "I4/m", "cell": {"a": 10.291, "c": 6.494}, "sites": [["La", "2a", 0, 0, 0], ["La", "8h", 0.2048, 0.4008, 0], ["Sn", "2b", 0, 0, 0.5], ["Te", "8h", 0.0987, 0.6988, 0]]}}, "values": {"formation_energy_eV_per_atom": -1.709, "energy_above_hull_meV_per_atom": 0, "cohesive_energy_eV_per_atom": 5.17, "band_gap_eV": 0.0, "states_at_fermi_level_per_eV_per_atom": 0.54, "unenhanced_sommerfeld_coefficient_mJ_per_K2_per_mol_of_atoms": 1.26, "density_g_per_cm3": 6.43, "volume_Å3_per_atom": 34.18, "magnetic_order": "none", "formation_energy_with_spin_orbit_eV_per_atom": -1.705, "band_gap_with_spin_orbit_eV": 0.0, "states_at_fermi_level_with_spin_orbit_per_eV_per_atom": 0.54, "dimensions_of_bonding": 3, "is_polar": false, "nearest_neighbours_Å": {"La–Sn": 3.19, "La–Te": 3.24}, "neighbours": {"La1": "2 Sn at 3.24 Å and 4 Te at 3.26 Å", "La2": "1 Sn at 3.19 Å and 5 Te (2 at 3.24, 2 at 3.26 and 1 at 3.28 Å)", "Sn": "6 La (4 at 3.19 and 2 at 3.24 Å) [octahedron]", "Te": "6 La (2 at 3.24, 3 at 3.26 and 1 at 3.28 Å)"}, "lowest_mixture_of_other_formulas": [{"formula": "La6SnTe5", "space_group": "C2/m", "share_of_atoms": 0.6, "formation_energy_eV_per_atom": -1.731, "structure_is_from": "Alexandria"}, {"formula": "La4SnTe3", "space_group": "I4/mmm", "share_of_atoms": 0.4, "formation_energy_eV_per_atom": -1.673, "structure_is_from": "Alexandria"}], "energy_above_that_mixture_meV_per_atom": -1}, "repeats": [{"of": "relaxation and ground state", "report": ["VASP relaxed La₅SnTe₄ again in r²SCAN+rVV10, from our DFT code's structure but with its own starting spins, with VASP's own PAW files and energies of the elements. Our DFT code's values are in brackets.", "It has space group I4/m, with a = 10.281 Å (10.274 Å), c = 6.485 Å (6.477 Å), and no atom shifted by more than 0.002 Å within the cell.", "Formation energy: −1.706 eV per atom (−1.709).", "Volume: 34.27 Å³ per atom (34.18).", "Gap: 0.00 eV (0.00)."], "run_times": {"this_calculation": ["The learned potential PET-OMat, finite-difference Hessian to precondition DFT's relaxation (10 atoms): 11 s on 4 vCPUs (AMD EPYC)."]}}], "notes_on_the_results": {"notes": ["Through its 4 Te, La1 shares edges with 4 La, and corners with 12 La (La–Te–La 89 to 178°). Through its 5 Te, La2 shares edges with 8 La, and corners with 9 La (La–Te–La 88 to 180°). That count leaves out Sn.", "The relaxed crystal is itself among the listed phases, one from OQMD.", "No lower state came from starting with parallel or opposed spins."]}, "run_times": {"relaxation_and_ground_state": ["The learned potential PET-MAD, first guess at the structure, which DFT may not use (10 atoms): 19 s on 4 vCPUs (Intel Xeon).", "Our DFT code, r²SCAN+rVV10 single point, 2 runs (10 atoms): 11 s (96 k-points, light settings) and 20 s (32 k-points, spin-polarised) on 4 vCPUs (AMD EPYC).", "Our DFT code, r²SCAN+rVV10 single point, 10 runs: from 6 s (10 atoms, 96 k-points, spin-polarised, light settings) to 17 s (20 atoms, 48 k-points, spin-polarised, light settings) on 16 vCPUs, summing to 2.1 min.", "Our DFT code, r²SCAN+rVV10 relaxation (10 atoms, 108 k-points, 4 steps): 11 s on 16 vCPUs (AMD EPYC).", "Our DFT code, r²SCAN+rVV10 single point with band energies (10 atoms, 160 k-points, bands at 107 k-points): 17 s on 16 vCPUs (AMD EPYC).", "Our DFT code, r²SCAN+rVV10 single point with density of states (10 atoms, 81 k-points, 648-point k-mesh for the density of states): 13 s on 16 vCPUs (AMD EPYC).", "Our DFT code, r²SCAN+rVV10+SOC single point with density of states (10 atoms, 81 k-points, 648-point k-mesh for the density of states): 60 s on 16 vCPUs (AMD EPYC).", "Together these used 64 vCPU-minutes."]}}